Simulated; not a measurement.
{"formula": "CaLa3Ru", "space_group": "Cm", "property": "electric field gradients and quadrupole couplings", "method": {"name": "r²SCAN", "program": "dft", "known_error": "In our tests on 74 crystals, 83 quadrupole couplings of various elements lay typically 10% from the measured ones, and within 25% four times in five, though small ones can be far off."}, "notes": ["The gradients are for atoms at rest. Vzz is the tensor's principal value of largest size. A coupling is the size of eQVzz/h, for the isotope's tabulated quadrupole moment Q (Stone, IAEA, INDC(NDS)-0833, 2021). A site's number counts its element's sites in the structure's order."], "values": {"sites": {"Ca1": {"Vzz_1e21_V_per_m2": -2.14, "asymmetry": 0.39, "isotope": "43Ca", "quadrupole_coupling_size_MHz": 2.11, "highest_NQR_line_MHz": 0.445}, "Ca2": {"Vzz_1e21_V_per_m2": -1.23, "asymmetry": 0.44, "isotope": "43Ca", "quadrupole_coupling_size_MHz": 1.22, "highest_NQR_line_MHz": 0.255}, "La1": {"Vzz_1e21_V_per_m2": 4.84, "asymmetry": 0.02, "Vzz_axis": "towards a neighbouring Ru", "isotope": "139La", "quadrupole_coupling_size_MHz": 24.1, "highest_NQR_line_MHz": 5.17}, "La2": {"Vzz_1e21_V_per_m2": 9.94, "asymmetry": 0.17, "Vzz_axis": "towards a neighbouring Ru", "isotope": "139La", "quadrupole_coupling_size_MHz": 49.5, "highest_NQR_line_MHz": 10.6}, "La3": {"Vzz_1e21_V_per_m2": -4.95, "asymmetry": 0.14, "Vzz_axis": "towards a neighbouring Ru", "isotope": "139La", "quadrupole_coupling_size_MHz": 24.6, "highest_NQR_line_MHz": 5.27}, "La4": {"Vzz_1e21_V_per_m2": 13.9, "asymmetry": 0.06, "Vzz_axis": "towards a neighbouring Ru", "isotope": "139La", "quadrupole_coupling_size_MHz": 69.0, "highest_NQR_line_MHz": 14.8}, "Ru1": {"Vzz_1e21_V_per_m2": 1.24, "asymmetry": 0.7, "isotope": "101Ru", "quadrupole_coupling_size_MHz": 13.8, "highest_NQR_line_MHz": 3.84}, "Ru2": {"Vzz_1e21_V_per_m2": -2.75, "asymmetry": 0.23, "isotope": "101Ru", "quadrupole_coupling_size_MHz": 30.5, "highest_NQR_line_MHz": 9.07}}}, "structure": {"cell": {"a": 13.886, "b": 8.008, "c": 6.932, "beta": 109.2}, "sites": [["Ca", "2a", 0, 0, 0], ["Ca", "2a", 0.246, 0, 0.4882], ["La", "2a", 0.4987, 0, 0.9817], ["La", "2a", 0.7485, 0, 0.4918], ["La", "4b", 0.248, 0.2577, 0.9894], ["La", "4b", 0.4959, 0.2519, 0.4932], ["Ru", "2a", 0.6127, 0, 0.7279], ["Ru", "2a", 0.8797, 0, 0.2901]], "relaxed_in": "r²SCAN", "starting_structure": "a calculated one from the Alexandria database"}, "ground_state": {"method": "r²SCAN", "program": "dft", "energy_above_hull_meV_per_atom": 42, "magnetic_order": "none"}, "notes_on_the_results": {"notes": ["At Ca1, Ca2, Ru1 and Ru2, a coarser mesh of k-points may change the gradient by up to a quarter, or by 0.04 × 10²¹ V/m² where it is small."]}, "run_times": {"this_property": ["r²SCAN single point with electric field gradients, 2 runs (10 atoms): 22 s (512 k-points) and 70 s (1,000 k-points) on 16 vCPUs."]}}